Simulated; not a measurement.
{"material": "amorphous Si₉₂B₈ at 2.429 g/cm³", "family": "covalent amorphous films", "design": {"base": "Si", "second": "B", "second_percent": 8, "third": null, "third_percent": 0, "fourth": null, "fourth_percent": 0, "packing": 104}, "nominal_atomic_percent": {"B": 8.0, "Si": 92.0}, "method": "Learned potentials (NEPs) cooled 6 melts of about 100 atoms (starting temperature 2200 to 2600 K) at 4.8 to 370 K/ps, at the design's density. Of several coolings of each, the amorphous one of lowest energy was annealed by the learned potential PET-MAD. The amorphous ones were 6 from NEP89. r²SCAN+rVV10 then relaxed each glass's atoms at 0 K. Springs hindered gas molecules from forming while it was hot, and where there is Si they also hinder any O from bonding to C or H. The density is an input. So fast a quench leaves far more dangling bonds than a real film has, and the composition may really crystallise or unmix. VASP then calculated the cells in r²SCAN+rVV10 at one k-point, without spin. A cell counts as relaxed if no force is over 0.15 eV/Å. A learned potential proposes how the ions follow a strain or a field, and directions in which it slides are pinned. That can leave one cell's modulus a fifth too high. The moduli are Voigt's averages, an upper bound. Neighbours are counted within 0.4 Å of the sum of their covalent radii but not across four-membered rings, and their means are over the atoms other than hydrogen. The mean bond length averages each kind of bond's median, and leaves out bonds to hydrogen. The formation energy is from the elements' crystals and molecules, whose runs had their own cutoff and k-meshes, with no correction. The electrons' responses are plain r²SCAN's. The spectrum is of independent electrons on a finer mesh, with the empty bands raised by HSE06's shift. The index is at 633 nm, from ε∞ in a finite field, with that spectrum's dispersion. A defect's absorption can pull a cell's index below √ε∞.", "check_against_measurements": {"summary": "Against measurements on deposited films, at their measured densities, this method's mean error, and its root-mean-square error in a change, were: Young's modulus 15% high and 31% (9 cases, and 4 with no value); index 31% high and 76% (10 cases, and 7 with no value); dielectric constant κ 4% low and 23% (13 cases, and 1 with no value). Over amorphous materials of all sorts, they were 1% high and 2% for 50 bond lengths, and 1% high and 13% for 53 coordination numbers. The index did no better than predicting no change. No formation energy or thermal conductivity was compared.", "properties": {"Young's modulus": {"bar": "missed, with an error in a change of 31%, against a bar of 22% and 143% for predicting no change", "least_change_taken_as_resolved": "37%"}, "dielectric constant κ": {"bar": "missed, with an error in a change of 23%, against a bar of 15% and 40% for predicting no change", "least_change_taken_as_resolved": "27%"}, "mean bond length": {"bar": "missed, with an error in a change of 2.7% among films, against a bar of 2% and 22% for predicting no change", "least_change_taken_as_resolved": "4%"}, "mean coordination number": {"bar": "missed, with an error in a change of 13% (15% among films), against a bar of 10% and 69% for predicting no change", "least_change_taken_as_resolved": "17%"}}, "failed": {"refractive index": "an error in a change of 76%, against a bar of 3.5% and 18% for predicting no change"}}, "density_g_per_cm3": {"mean": 2.429, "standard_error": 0.0, "cells": 6}, "youngs_modulus_gpa": {"mean": 126.728, "standard_error": 2.524, "cells": 6}, "mean_coordination": {"mean": 4.07, "standard_error": 0.015, "cells": 6}, "mean_bond_length_angstrom": {"mean": 2.298, "standard_error": 0.002, "cells": 6}, "formation_energy_ev_per_atom": {"mean": 0.291, "standard_error": 0.006, "cells": 6}, "pressure_gpa": {"mean": 1.471, "standard_error": 0.208, "cells": 6}, "reuss_lower_bound_on_youngs_modulus_gpa": 124.027, "neighbours": {"B": {"B": {"number": 0.75, "median_distance_angstrom": 1.756}, "Si": {"number": 3.479, "median_distance_angstrom": 2.026}}, "Si": {"B": {"number": 0.303, "median_distance_angstrom": 2.026}, "Si": {"number": 3.754, "median_distance_angstrom": 2.351}}}, "notes_on_the_results": {"remarks": ["Cell 1 gave no response to a field. Its gap in r²SCAN is under 0.25 eV, which is too narrow for a finite field.", "Cell 2 gave no response to a field. Its ε∞ was very uneven or far too large, as a level in the gap can make it, and is left out.", "Cell 3 gave no response to a field. Its gap in r²SCAN is under 0.25 eV, which is too narrow for a finite field.", "Cell 4 gave no response to a field. Its ε∞ was very uneven or far too large, as a level in the gap can make it, and is left out.", "HSE06's highest filled and lowest empty levels at Γ, which may be a defect's, lie 0.37, 0.61, 0.29, 0.47 eV apart in the cells. It puts the six levels on each side of the gap 0.32 eV further apart, on average, than r²SCAN does."]}, "run_times": ["melt and quenches on learned NEPs in LAMMPS, and an anneal on PET-MAD-S 1.6, 6 runs (100 atoms): 1,949 to 3,816 s each on 4 vCPUs (AMD EPYC, Intel Xeon).", "r²SCAN+rVV10 relaxation in VASP, 6 runs (100 atoms): 294 to 1,524 s each on 16 vCPUs (AMD EPYC, Intel Xeon).", "r²SCAN response to a field in VASP, with no result, 2 runs: 31 to 55 s each on 16 vCPUs (AMD EPYC, Intel Xeon).", "r²SCAN+rVV10 elastic constants in VASP, 6 runs (100 atoms): 483 to 884 s each on 16 vCPUs (AMD EPYC, Intel Xeon).", "HSE06 levels in VASP, 4 runs (100 atoms): 59 to 107 s each on 16 vCPUs (AMD EPYC, Intel Xeon).", "r²SCAN optical spectrum in VASP, 4 runs (100 atoms): 259 to 448 s each on 16 vCPUs (AMD EPYC, Intel Xeon).", "r²SCAN response to a field in VASP, 2 runs (100 atoms): 1,039 to 2,044 s each on 16 vCPUs (AMD EPYC, Intel Xeon).", "r²SCAN+rVV10 force constants in VASP, 2 runs (100 atoms): 418 to 453 s each on 16 vCPUs (AMD EPYC)."]}